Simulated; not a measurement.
{"formula": "CsTlNiBr6", "space_group": "P312", "property": "electric field gradients and quadrupole couplings", "method": {"name": "r²SCAN+U+rVV10 (U = 2.4 eV on Ni)", "program": "our DFT code", "known_error": "In our tests on 74 crystals, none a known magnet or with a U, 83 quadrupole couplings lay typically 10% from the measured ones, but small ones can be far off, and in four salts with nearly degenerate d orbitals Fe's Mössbauer splittings were mostly 1.6 to 3 times too large."}, "notes": ["The gradients are for atoms at rest. Vzz is the tensor's principal value of largest size. A coupling is the size of eQVzz/h, for the isotope's tabulated quadrupole moment Q (Stone, IAEA, INDC(NDS)-0833, 2021).", "Spin–orbit coupling is left out, which can move the gradients at and beside Tl. In our tests it moved some heavy elements' by next to nothing, and Bi's in Bi₂Se₃ by over half.", "The gradient at Ni is less sure than the known error says. In our repeats of gradients over 0.3 × 10²¹ V/m² that passed our other checks, our DFT code's and VASP's sizes differed by over a quarter at 17 of 48 sites of Ni and 12 of 44 of Ir, against 4% of all others.", "We haven't compared a gradient at Tl with measurement, so the known error doesn't cover it.", "The gradients are those of the magnetic state, whose order, uneven filling of the orbitals or slight distortion can give a site a gradient or an asymmetry that the structure's symmetry forbids. Where it makes a site's atoms differ, the largest is given. An NQR line leaves out the hyperfine field of that order, which would split it.", "The remaining notes are on the crystal's structure and ground state.", "In our tests on five chlorides and bromides, the gap in r²SCAN with a U was up to 1.5 eV too narrow.", "With spin–orbit coupling a gap in r²SCAN+U+rVV10 is usually too narrow, so it needn't be nearer the real one than the gap without.", "r²SCAN+U+rVV10 can choose the wrong magnetic order, or give one to a crystal that really has none."], "caution": "The crystal's structure or ground state is in some doubt; see the notes after the results.", "structure": {"cell": {"a": 6.819, "c": 8.172}, "sites": [["Cs", "1a", 0, 0, 0], ["Tl", "1d", "1/3", "2/3", 0.5], ["Ni", "1f", "2/3", "1/3", 0.5], ["Br", "6l", 0.3727, 0.0218, 0.6861]], "relaxed_in": "r²SCAN+U+rVV10 (U = 2.4 eV on Ni)", "starting_structure": "a calculated one from the Alexandria database"}, "values": {"sites": {"Cs": {"Vzz_1e21_V_per_m2": -6.87, "asymmetry": 0.0, "isotope": "133Cs", "quadrupole_coupling_size_MHz": 0.57, "highest_NQR_line_MHz": 0.122}, "Tl": {"Vzz_1e21_V_per_m2": 2.4, "asymmetry": 0.0}, "Ni": {"Vzz_1e21_V_per_m2": 0.28, "asymmetry": 0.0, "isotope": "61Ni", "quadrupole_coupling_size_MHz": 1.1, "highest_NQR_line_MHz": 0.548}, "Br": {"Vzz_1e21_V_per_m2": -25.3, "asymmetry": 0.73, "Vzz_axis": "at 89° to its shortest bond (to Ni)", "isotope": "79Br", "quadrupole_coupling_size_MHz": 189, "highest_NQR_line_MHz": 103}}}, "ground_state": {"method": "r²SCAN+U+rVV10", "program": "our DFT code", "energy_above_hull_meV_per_atom": 59, "magnetic_order": "ferromagnetic", "kind_of_order_is_decided_in_this_method": false}, "notes_on_the_results": {"notes": ["By Löwdin's projections, Br's p orbital along the axis of Vzz holds 1.94 electrons, and the two across it 1.72 each on average. These counts move charge from anions to cations, so they compare only between sites with like neighbours, and to about 0.03 electron. In our tests such counts followed large changes of a gradient, but not always those of about 10%.", "The remaining notes are on the crystal's structure and ground state.", "The magnetic order is undecided, since the lowest states are too close to rank with confidence.", "The gap depends on the order: in r²SCAN+U+rVV10 and on the same k-points, another state, with opposed spins and no net moment, has a gap that is 0.05 eV wider."]}, "run_times": {"this_property": ["Our DFT code, r²SCAN+U+rVV10 single point with electric field gradients (9 atoms, 180 k-points, spin-polarised): 29 s on 16 vCPUs (Intel Xeon).", "Our DFT code, r²SCAN+U+rVV10 single point (9 atoms, 180 k-points, spin-polarised): 35 s on 16 vCPUs (Intel Xeon).", "Together these used 17 vCPU-minutes."]}}